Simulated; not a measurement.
{"formula": "Th2S5", "space_group": "Pbcn", "property": "refractive index and optical absorption", "method": {"name": "r²SCAN by independent particles, moved to HSE06's gap, without excitons, local fields, phonons or spin–orbit coupling", "program": "dft", "known_error": "In our tests on 54 crystals with direct gaps over 1.2 eV, it missed the refractive index measured below the gap by 3% on average, while Abbe numbers were about a quarter too high, and absorption near the edge was often only half the measured."}, "notes": ["Local fields, which are strong in a molecule or a molecular ion, would lower the index most along its bonds, and can halve the birefringence.", "The onsets share the error of HSE06's gap. In our tests on 150 semiconductors to which it gave 1 to 4 eV, HSE06 missed the measured gap by 0.3 eV on average, and was up to about 1 eV too narrow in ionic ones.", "Coordinates of k are in the reciprocal axes of the conventional cell.", "The remaining notes are on the crystal's structure and ground state.", "The gap in r²SCAN is typically 20 to 30% too narrow, by our tests."], "values": {"refractive_index_at_long_wavelengths": 3.04, "electronic_permittivity": 9.25, "refractive_index_at_589_nm": 3.42, "refractive_index_at_589_nm_by_polarisation": {"along a": 3.64, "along b": 2.92, "along c": 3.66}, "birefringence_at_long_wavelengths": 0.439, "birefringence_at_589_nm": 0.735, "abbe_number": 4.5, "onset_of_direct_absorption_at_1_per_μm_eV": 2.78, "onset_above_band_gap_eV": 0.04, "onset_of_direct_absorption_at_10_per_μm_eV": 2.81, "direct_absorption_at_589_nm_per_μm": 0, "efficiency_of_an_ideal_solar_cell_0.5_μm_thick_by_direct_absorption_percent": 7.2}, "structure": {"cell": {"a": 7.646, "b": 10.226, "c": 7.686}, "sites": [["Th", "8d", 0.2325, 0.1461, 0.0203], ["S", "4c", 0, 0.7517, 0.25], ["S", "8d", 0.0978, 0.3986, 0.1506], ["S", "8d", 0.1381, 0.1082, 0.389]], "relaxed_in": "r²SCAN", "starting_structure": "a calculated one from the Materials Project"}, "ground_state": {"method": "r²SCAN", "program": "dft", "energy_above_hull_meV_per_atom": 0, "magnetic_order": "none"}, "notes_on_the_results": {"notes": ["Every transition is moved up by 0.63 eV, which makes the least direct gap 2.78 eV, as in HSE06. The band gap in HSE06 is 2.74 eV, and without phonons nothing is absorbed between the two.", "The transition across r²SCAN's least direct gap, at a point near k = (0.32, 0.5, 0.19), is forbidden or nearly so: its Kane energy 2|p|²/m is under 0.01 eV. The first transition at that point whose mean Kane energy is 1 eV or more lies 0.08 eV higher. But absorption is strong just above that gap, so the transition across the least direct gap doesn't describe the edge.", "Some polarisation reaches 1 per μm at 2.78 eV, and at 3.13 eV all of them do, a spread of 0.35 eV. By axis, it is first reached at 2.78 eV along a, 3.13 eV along b and 2.78 eV along c.", "Up to 10 eV, the mean ε₂, smoothed, has peaks of 15 at 2.9 eV and 12 at 5.0 eV.", "Sunlight (AM1.5G) offers 3.6 mA/cm² above the band gap of 2.74 eV, of which a film 500 nm thick on a mirror, with no reflection at its front, absorbs 3.2. With only the radiative loss of a perfect absorber with that gap, a film's efficiency would be 7.2%."]}, "run_times": {"this_property": ["HSE06 single point with band energies (28 atoms, 3×3×3 k-mesh, bands at 11 k-points): 54 s on 32 vCPUs (AMD EPYC).", "r²SCAN single point with independent-particle optics (28 atoms, 36 k-points, 209 empty bands): 27 min on 16 vCPUs (AMD EPYC).", "r²SCAN single point with independent-particle optics (28 atoms, 36 k-points, 1 k-point for the optics, 142 empty bands): 60 s on 4 vCPUs (AMD EPYC).", "Together these used 7.9 vCPU-hours."]}}